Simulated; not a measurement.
{"formula": "Ba3Al2As4", "space_group": "Pnma", "property": "refractive index and optical absorption", "method": {"name": "r²SCAN+rVV10 by independent particles, moved to HSE06's gap, without excitons, local fields, phonons or spin–orbit coupling", "program": "dft", "known_error": "In our tests on 54 crystals with direct gaps over 1.2 eV, it missed the refractive index measured below the gap by 3% on average, while Abbe numbers were about a quarter too high, and absorption near the edge was often only half the measured."}, "notes": ["The onsets share the error of HSE06's gap. In our tests on 150 semiconductors to which it gave 1 to 4 eV, HSE06 missed the measured gap by 0.3 eV on average, and was up to about 1 eV too narrow in ionic ones.", "The remaining notes are on the crystal's structure and ground state.", "The gap in r²SCAN+rVV10 is typically 20 to 30% too narrow, by our tests."], "caution": "Some of these results are doubtful; see the notes after them.", "structure": {"cell": {"a": 7.441, "b": 11.796, "c": 11.88}, "sites": [["Ba", "4c", 0.0934, 0.25, 0.2384], ["Ba", "8d", 0.0807, 0.076, 0.8622], ["Al", "8d", 0.0593, 0.1256, 0.5374], ["As", "4c", 0.3148, 0.25, 0.4721], ["As", "4c", 0.4075, 0.25, 0.8258], ["As", "8d", 0.158, 0.559, 0.6136]], "relaxed_in": "r²SCAN+rVV10", "starting_structure": "a calculated one from the Materials Project"}, "values": {"refractive_index_at_long_wavelengths": 2.92, "electronic_permittivity": 8.53, "refractive_index_at_589_nm": 3.43, "refractive_index_at_589_nm_by_polarisation": {"along a": 3.41, "along b": 3.49, "along c": 3.4}, "birefringence_at_long_wavelengths": 0.092, "birefringence_at_589_nm": 0.093, "abbe_number": null, "onset_of_direct_absorption_at_1_per_μm_eV": 1.92, "onset_above_band_gap_eV": 0.17, "onset_of_direct_absorption_at_10_per_μm_eV": 2.49, "direct_absorption_at_589_nm_per_μm": 1.7, "efficiency_of_an_ideal_solar_cell_0.5_μm_thick_by_direct_absorption_percent": 21.2}, "ground_state": {"method": "r²SCAN+rVV10", "program": "dft", "energy_above_hull_meV_per_atom": 0, "magnetic_order": "none"}, "notes_on_the_results": {"notes": ["Every transition is moved up by 0.33 eV, which makes the least direct gap 1.75 eV, as in HSE06. That is also its band gap.", "The transition across r²SCAN+rVV10's least direct gap, at Γ, is forbidden or nearly so: its Kane energy 2|p|²/m is under 0.01 eV. The first transition at that point whose mean Kane energy is 1 eV or more lies 0.88 eV higher.", "Some polarisation reaches 1 per μm at 1.90 eV, and each has done so by 2.01 eV. But they don't all reach it at once until 2.18 eV. By axis, it is first reached at 1.90 eV along a, 1.99 eV along b and 2.00 eV along c.", "Up to 9 eV, the mean ε₂, smoothed, has a peak of 13 at 4.7 eV.", "Light of 589 nm lies above the direct gap, so the index there is the real part of a complex one, which we haven't tested and which can change fast with the wavelength. The mean index rises by 0.6146 from 656 to 486 nm, for an Abbe number of 4.0, which doesn't count, since the crystal absorbs at or near those wavelengths.", "Sunlight (AM1.5G) offers 21.0 mA/cm² above the band gap of 1.75 eV, of which a film 500 nm thick on a mirror, with no reflection at its front, absorbs 15.9. With only the radiative loss of a perfect absorber with that gap, a film's efficiency would be 21.2%.", "Spin–orbit coupling, which is left out, narrows the band gap by 0.06 eV, and may move the onsets by as much.", "The remaining notes are on the crystal's structure and ground state.", "An estimate puts this formula's other structure higher. It rests on a stored DFT result in the DFT code's r²SCAN, shifted by a fit to the scale of the DFT code's r²SCAN+rVV10. Only the shift depends on a structure that a learned potential relaxed."]}, "run_times": {"this_property": ["HSE06 single point with band energies (36 atoms, 4 k-points, bands at 6 k-points): 55 s on 32 vCPUs (AMD EPYC).", "r²SCAN+rVV10 single point with independent-particle optics, 2 runs (36 atoms, 16 k-points): 91 s (1 k-point for the optics, 116 empty bands) and 20 min (243 empty bands) on 16 vCPUs.", "Together these used 6.2 vCPU-hours."]}}